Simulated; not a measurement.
{"formula": "KAuF4", "space_group": "I4/mcm", "property": "lattice thermal conductivity", "of": {"temperature_K": 300}, "method": {"name": "the phonons' Boltzmann equation with three-phonon, four-phonon and isotope scattering, and wave-like tunnelling between branches, on forces from r²SCAN", "program": "The DFT code, phono3py 4.13 and FourPhonon 1.3, with our own scripts for the force constants", "known_error": "In our tests near 300 K, some in PBEsol, crystals that were too anharmonic for this method or had imaginary modes came out at 0.3 to 4 times the measured value."}, "notes": ["Wavevectors q are in the reciprocal axes of the conventional cell.", "The values leave out spin–orbit coupling.", "The remaining notes are on the crystal's structure and ground state.", "In our tests on compounds of Rh, Ir, Pd, Pt or Au with oxygen or a halogen, the gap in r²SCAN was typically 30 to 50% narrower than HSE06's, which may itself be too wide.", "With spin–orbit coupling a gap in r²SCAN is usually too narrow, so it needn't be nearer the real one than the gap without."], "caution": "Some of these results are doubtful; see the notes after them.", "structure": {"cell": {"a": 5.983, "c": 11.408}, "sites": [["K", "4a", 0, 0, 0.25], ["Au", "4d", 0, 0.5, 0], ["F", "16l", 0.1631, 0.6631, 0.1187]], "relaxed_in": "r²SCAN", "starting_structure": "a measured one from the Crystallography Open Database"}, "values": {"conductivity_W_per_m_K": null}, "ground_state": {"method": "r²SCAN", "program": "dft", "energy_above_hull_meV_per_atom": 0, "magnetic_order": "none"}, "notes_on_the_results": {"notes": ["The conductivity isn't settled, since at 300 K the calculated widths of its phonons are on average 13.6% of their frequencies, and we trust this perturbation theory only up to 8%. Without four-phonon scattering, whose calculated rates are unsure once they are so high, the mean width would be 3.9%. The fitted force constants give no imaginary phonon.", "The solution itself came to 1.20 W/(m K), as a mean over directions. That and the figures below may be far off, and count as no values. In our tests, crystals that were too anharmonic mostly came out at 0.4 to 0.9 times their measured conductivities, but CuI at 4 times. The force constants were fitted to the forces in 76 randomly displaced supercells, with Born charges found by perturbation theory with r²SCAN.", "By direction, the solution came to 1.08 W/(m K) in the plane of a and b, and 1.42 along c.", "The heat capacity is 2.09 MJ/(m³ K). In displacements as large as classical thermal motion's, the cubic forces are 20% of the harmonic ones. The strongest bonds set that figure, which says little of a loosely held atom. Over all the modes, most of which carry little heat, the phonons' widths are on average 13.6% of their frequencies, and would be 3.9% without four-phonon scattering. Four-phonon collisions make 30% of the scattering of those that carry the heat.", "Half of the heat is carried by phonons below 30 cm⁻¹, and nine tenths below 123, in a spectrum that reaches 629 and whose widest gap runs from 272 to 547. Half is carried by free paths of over 13 nm, in modes that hold 1.1% of the heat capacity. Half is carried by phonons that are faster than 1.5 km/s, and half by those that live longer than 7.9 ps. These medians follow whichever modes still carry the heat, so more scattering can raise them.", "By frequency, in steps of 20 cm⁻¹ from zero, the shares of the heat are 28, 44, 8, 1, 4, 4, 3 and 3%, with 5% above 160. By branch, counted from the lowest at each wavevector, the first 6 carry 32, 25, 23, 1, 0 and 0%, and the other 30 together 20%.", "These are the 8 modes with the largest shares of the heat on this mesh of 810 wavevectors, each with its number of equivalent wavevectors, its frequency, speed and lifetime, and their joint share: branch 3 at q = (1/9, 0, 0), ×4, 16 cm⁻¹, 2.6 km/s, 32 ps, 4.7%; branch 3 at q = (1/9, 0, 1/5), ×8, 25 cm⁻¹, 2.8 km/s, 12 ps, 3.5%; branch 1 at q = (1/9, 0, 1/5), ×8, 11 cm⁻¹, 1.3 km/s, 49 ps, 3.1%; branch 1 at q = (1/9, 0, 0), ×4, 10 cm⁻¹, 1.6 km/s, 44 ps, 2.4%; branch 3 at q = (0, 0, 1/5), ×2, 18 cm⁻¹, 2.9 km/s, 26 ps, 2.3%; branch 2 at q = (1/9, 0, 1/5), ×8, 14 cm⁻¹, 1.7 km/s, 20 ps, 2.1%; branch 3 at q = (1/9, 1/9, 1/5), ×8, 31 cm⁻¹, 2.7 km/s, 8.5 ps, 2.0%; branch 1 at q = (1/9, 1/9, 1/5), ×8, 15 cm⁻¹, 1.5 km/s, 22 ps, 1.7%. The modes nearest Γ also stand for the longer waves that the mesh misses, so their shares, and those of the lowest frequencies, depend on the mesh. The four-phonon rates are sampled at random, so the lifetime and share of a mode that is scattered mostly that way can be far off.", "It would be 53% higher without four-phonon scattering, the same with one isotope of each element, and the same by relaxation times. Tunnelling between modes gives 28% of it, or 0.34 W/(m K), which is left out of the shares of the heat above. Our own correction for the longest sound waves, which phono3py's mesh samples poorly, gives 9% of the conductivity. In grains of 100 nm, whose walls scatter every phonon, it is 1.04 W/(m K), or 87% as much. That includes 0.34 W/(m K) of tunnelling, which was calculated again with the walls' scattering added to the modes' widths. Of the heat in those grains, tunnelling aside, half is carried below 33 cm⁻¹ and nine tenths below 136, and the lowest three branches carry 75%. With tunnelling, the conductivity within such a grain is 0.94 W/(m K) along a, 0.94 along b and 1.24 along c. Tunnelling isn't calculated again for the mean values without four-phonon scattering and with one isotope of each element, but is held at 0.34 W/(m K).", "By the fitted force constants, the lowest optical mode at Γ is 55 cm⁻¹, moving the atoms mostly along c, with 73% of its kinetic energy on Au and 27% on F; and the lowest mode of the waves that double the cell, at q = (1/2, 0, 1/2), is 39 cm⁻¹, with 63% of its kinetic energy on Au and 28% on F. Under 40 cm⁻¹ the fit can be off by tens of cm⁻¹, and can hide a weak instability. A mode can be low because its atoms are heavy, so these shares needn't show which atom is held most loosely.", "At 300 K its phonons are strongly damped. Heat then also shifts their frequencies, which is left out, and can change the value by a third or more.", "A separate calculation of its harmonic spectrum, by frozen waves, found no imaginary mode at its own wavevectors."]}, "run_times": {"this_property": ["Drawing of randomly displaced supercells: 1 s on 4 vCPUs (AMD EPYC).", "r²SCAN single point, 62 runs: from 12 s (36 atoms, 4 k-points) to 36 s (60 atoms, 4 k-points) on 4 vCPUs (AMD EPYC), summing to 25 min.", "r²SCAN single point, 18 runs: from 9 s (48 atoms, 2×2×2 k-mesh) to 16 s (60 atoms, 9 k-points) on 16 vCPUs (AMD EPYC), summing to 3.5 min.", "r²SCAN DFPT permittivity and Born charges with their ground state (12 atoms, 75 k-points, further k-points of its own for the field's response): 12 s on 16 vCPUs (AMD EPYC).", "phono3py and FourPhonon, phonon Boltzmann transport with three-phonon scattering and randomly sampled four-phonon processes, after a fit of force constants to given forces (12 atoms, 810 three-phonon q-points): 3.5 min on 16 vCPUs (AMD EPYC).", "Together these used 3.6 vCPU-hours."]}}